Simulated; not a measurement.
{"title": "A matched pair for the selective deposition of Ru: Ru(tmm)(CO)₃, with SiMe₂(NMe₂)₂ as the inhibitor, on TiN(100) and on Si₃N₄", "precursor": "Ru(tmm)(CO)₃ [tricarbonyl(trimethylenemethane)ruthenium]", "inhibitor": "SiMe₂(NMe₂)₂ [bis(dimethylamino)dimethylsilane]", "co-reactant": "H₂ [hydrogen]", "series": ["Selective deposition: each precursor, after SiMe₂(NMe₂)₂ [bis(dimethylamino)dimethylsilane], on two surfaces. The first is bare TiN(100), and the second is amorphous Si₃N₄ with 4.3 NH₂ and 4.3 NH per nm²", "Selective deposition: Ru(tmm)(CO)₃ [tricarbonyl(trimethylenemethane)ruthenium], after each inhibitor, on two surfaces. The first is bare TiN(100), and the second is amorphous Si₃N₄ with 4.3 NH₂ and 4.3 NH per nm²"], "method": "Plane-wave PAW DFT, on periodic slabs. Learned potentials quenched any glass and proposed the poses and paths, and r²SCAN+rVV10 refined the lowest, so it gives the structures, bond lengths and charges. The other functionals' energies are single points on those structures, with hybrids only where the slab has a gap. A lower pose or path may exist, and only a few sorts of first reaction were searched. On a layer those were up to three sorts at what is left of the surface, and one attack on the inhibitor.", "known_errors": "Such calculations failed our test of whether they predict a measured selectivity. A kinetic rule, which we fixed beforehand, turned their energies into a call of growth on one surface, on the other, or with no selectivity. It was right for 22 of 50 published cases (44%), where always saying “no selectivity” is right for 25. Of the 25 selective cases it got 6 and had 3 backwards, and it called 9 of the other 25 selective. Where all the functionals agreed it was right for 19 of 38. On 24 further cases it got 11, as does that same guess. This tests the slabs, the energies and that rule together, and says nothing of any one energy's accuracy. The simpler comparisons of rates that are given here weren't tested themselves, and neither they nor the methods' agreement should be read as a forecast of whether or where a film grows. Each surface is one small, ideal patch, which is taken to stay as it is. A rate is that of the most reactive site that was found, however scarce, so a face with few such sites can seem as reactive as one with many. Steps, grain boundaries, dirt, later reactions, the precursor's decomposition in the gas and the growth of nuclei are left out, so a ratio of first steps' rates isn't a film's selectivity. This method's transition states missed our check against measurements: r²SCAN+rVV10 put 18 of 19, mostly of small molecules on silicon and metals, lower against the gas than experiments do, and was off by 0.38 eV on average (76% of their mean size, or 3.7 decades in a rate at 250 °C), and rev-vdW-DF2 by 0.30 eV (59%). A second check judged r²SCAN+rVV10's mean errors by pass marks that we fixed beforehand. Its measurements are mostly of small molecules, and its desorptions mostly of weakly bound ones, near 200 K. The 55 free-energy barriers to desorption from metals were 22% off, mostly too high, which passes, but is no better than guessing one value for all (rev-vdW-DF2 was 30% off, mostly too low, and misses). Without Au and Ag r²SCAN+rVV10's error is 32%, which would miss. The 31 on bare oxides and graphite were 18% off, which passes (rev-vdW-DF2 was 29% off, and misses). The 20 prefactors of desorption were 1.5 decades off, mostly too high, which only just passes, but is no better than guessing one value for all. The 16 free-energy barriers to a first reaction on metals were 26% off, mostly too low, which misses (rev-vdW-DF2 was 26% off, mostly too low, and misses). The 14 free-energy barriers to a layer's decomposition on metals were 51% off, mostly too high, which misses, and is no better than guessing one value for all (rev-vdW-DF2 was 50% off, and misses). The worst was four times too high, in a perfect layer that left its fragments no free site, and 3 more layers gave no value. The 10 chances that a precursor reacts at a collision were 4.2 decades off, too high in 8, which misses, and is no better than guessing one value for all (rev-vdW-DF2 was 4.0 decades off, too high in 8, and misses). About half of those references are our estimates from the dose that saturates a face, whereas the calculation is for its best site. The 12 chances that H₂ or CH₄ reacts at a collision with a metal were 1.6 decades off, too high in 12, which passes (rev-vdW-DF2 was 1.0 decades off, too high in 10, and passes). The 43 full layers' densities were 27% off, which misses. On metals the outcome was right for 42 of 43 molecules that react on heating, and 18 of 27 that leave whole, which misses. Another 5 of its slowest cases hadn't ended. No rate was checked for a precursor of Mo, Ru or Hf, on a native oxide, or for any precursor on a layer. The Si₃N₄ slab isn't in its lowest form. The values here count from the slab as it was prepared, unless they say otherwise.", "definitions": "Energies are electronic ones, in eV, with no zero-point term. A binding energy, a top and a reaction energy count from the surface and the molecule apart, and are negative where they lie lower. A reaction's top is its highest saddle, or what stands in for one, and its products may lie higher still. Its barrier is that top above the whole molecule's bound state, as it's given. No barrier was searched between that state and the gas or a path's start, so the desorption barrier is taken as the binding's size. A reaction's values are those of the site where its path was followed, and its product may lie lower at another. A table of the fastest reaction's rates takes each method's own fastest at each temperature. But on a layer each reaction's way in from the gas was followed too, and gives the top where it's the harder step. A layer's loss counts from the intact layer, with any co-reactant apart. It's that of one of the better-held molecules, so a weaker one may go sooner, and the last ones later. A method that has no value for it is given r²SCAN+rVV10's in the fates. Those and the uptakes are a freshly dosed layer's, before any co-reactant. A star marks what is bound to the surface, and ·H a molecule or ligand that has taken up a hydrogen.", "rates": {"about": "Rates are by transition-state theory, from each named method's energies on r²SCAN+rVV10's structures, with a value for each temperature. The spread is the range of the methods' logarithms. rev-vdW-DF2 and optB88-vdW are close kin, so their agreement shows little. Gases are ideal, with their translation, rigid rotation, symmetry number and spin. Calculated vibrations are r²SCAN+rVV10's harmonic ones, of the whole molecule and of the surface's light atoms that it engages. A small imaginary one counts as real, and any under 50 cm⁻¹ is raised to that. Estimated vibrations come from a rule of ours, which turns a gas's rigid motions into soft vibrations and is fitted to calculated ones, so their prefactors are only typical ones. On 919 calculated states, most of them outside that fit, it misses the free energy's thermal part by 12% on average (about 13-fold in a rate at 280 °C), and by far more with bulky ligands, so it's shifted to match a like calculated state where there is one. For a bulky precursor that is bonded or reacting on an insulator's layer, that shift instead comes from fits of ours to how tightly its structure is held, made on about 4,000 calculated states. With each face left out in turn, they miss those states' thermal part by 5% on average (about threefold in a rate at 250 °C). They're less sure in the most crowded states, and at a top that is no saddle. On a conductor's layer the same fits are used, and are less sure, since they were made on insulators. They're corrected there by half of their mean miss on the clean face, for that precursor or else for others. Every site is taken to cover 0.2 nm², to match the calculated one, to ignore its neighbours and to trap each molecule that strikes it while it's empty. Desorption follows from that by detailed balance. “At once” marks a constant over kT/h, about 10¹³ s⁻¹, where this theory fails and no spread is given. A reaction's rate is how fast an unreacted site is converted for good, if that were its only reaction. A product can fall back until its by-product leaves, or until a further step uses it up, which is assumed to take a second. Only the time that a site spends unreacted is counted, so a rate can exceed that step's. A layer's group that leaves as a molecule counts as lost only once it's in the gas. An H atom that splits off an arriving molecule on a metal is assumed not to return. The rate includes the wait for a molecule, so it can't exceed the collisions, and methods that all reach that limit may still differ on the barrier. Tunnelling, other conformers and a weakly bound molecule's free gliding are left out, so the spread isn't the whole error. These are single steps on an ideal face, and not rates of growth.", "celsius": [150, 250, 350], "pressures_Pa": {"precursor": 10, "inhibitor": 100, "co-reactant": 100}}, "surfaces": {"TiN(100)": {"is": "bare TiN(100)", "work_function_eV": {"r²SCAN+rVV10": 2.79}}, "Si₃N₄": {"is": "amorphous Si₃N₄ with 4.3 NH₂ and 4.3 NH per nm²", "note": "This is one patch of 1.2 nm² of one glass, whose sites differ from each other and from other patches'. Its top has tetrahedra that share an edge, which may be unusually reactive.", "slab's_band_edges_from_the_vacuum_eV": {"r²SCAN+rVV10": {"highest_filled": -4.53, "lowest_empty": -0.76}, "HSE06-D3(BJ)": {"highest_filled": -5.15, "lowest_empty": -0.75}}}}, "precursor_on_the_clean_surfaces": {"TiN(100)": {"cell": "1.16 nm², 104 atoms before the gas, 3×3 k-points and 540 eV", "whole_molecule": {"held_by": "2 bonds between its C and the face's Ti and 3 bonds between its O and the face's Ti", "shortest_distances_Å": {"its C to the face's Ti": 2.13, "its O to the face's Ti": 2.13}, "its_most_stretched_bond": "C–O, by 8%", "bader_charge_of_the_bound_molecule_e": -1.15, "binding_energy_eV": {"r²SCAN+rVV10": -1.53, "rev-vdW-DF2": -1.04, "optB88-vdW": -1.26, "spread": "0.49 eV (32%)"}, "vibrations": "calculated", "desorption": {"log10_prefactor_per_second_at_250_C": 19.3, "log10_rate_constant_per_second": {"r²SCAN+rVV10": [1.7, 5.1, 7.4], "rev-vdW-DF2": [7.6, 9.9, 11.4], "optB88-vdW": [5.0, 7.8, 9.6], "spread": [5.9, 4.8, 4.0]}}}, "fastest_reaction_by_r²SCAN+rVV10_at_250_C": {"equation": "Ru(tmm)(CO)₃ → Ru(tmm)(CO)₂* + CO*", "doubts": ["Some of these results are doubtful; see the notes after them."], "sort": "scission of its Ru–CO bond", "lengths_at_its_top_Å": {"Ru–C, parting": 2.74}, "bader_charge_of_the_gas's_atoms_at_its_end_e": -1.15, "barrier_eV": {"r²SCAN+rVV10": 0.76, "rev-vdW-DF2": 0.74, "optB88-vdW": 0.69, "spread": "0.07 eV (9%)"}, "top_eV": {"r²SCAN+rVV10": -0.77, "rev-vdW-DF2": -0.3, "optB88-vdW": -0.57, "spread": "0.47 eV (61%)"}, "reaction_energy_eV": {"r²SCAN+rVV10": -1.75, "rev-vdW-DF2": -1.32, "optB88-vdW": -1.57, "spread": "0.43 eV (25%)"}, "vibrations": "calculated", "log10_prefactor_per_second_at_250_C": 13.1, "notes_on_the_results": {"doubts": ["By r²SCAN+rVV10 at 250 °C its product mostly falls back, so its rate rests on the assumed further step, and would be higher if that is quicker, as when its parts move apart on the metal or one of them desorbs.", "Its reaction energy is that of a lower form of the product, to which no way was calculated."]}}, "other_reactions": [{"equation": "Ru(tmm)(CO)₃ → RuC₇H₆O₃*, with new covalent bonds", "r²SCAN+rVV10": {"top_eV": -0.92, "reaction_energy_eV": -1.32}, "notes_on_the_results": {"doubts": ["At 250 °C its product mostly falls back."]}}, {"equation": "Ru(tmm)(CO)₃ → C₇H₅O₃Ru* + H*, by C–H scission, with the H going to the face's N", "r²SCAN+rVV10": {"top_eV": 0.39, "reaction_energy_eV": 0.11}, "notes_on_the_results": {"doubts": ["At 250 °C its product mostly falls back."]}}]}, "Si₃N₄": {"cell": "1.16 nm², 105 atoms before the gas, 1×1 k-points and 540 eV", "whole_molecule": {"held_by": "no bond or hydrogen bond, going by distances", "shortest_distances_Å": {"its H to the face's N": 2.42}, "bader_charge_of_the_bound_molecule_e": -0.03, "binding_energy_eV": {"r²SCAN+rVV10": -0.68, "rev-vdW-DF2": -0.58, "optB88-vdW": -0.78, "HSE06-D3(BJ)": -0.76, "ωB97M-V": -0.72, "spread": "0.20 eV (29%)"}, "vibrations": "calculated", "desorption": {"log10_prefactor_per_second_at_250_C": 17.0, "log10_rate_constant_per_second": {"r²SCAN+rVV10": [10.3, 11.6, 12.4], "rev-vdW-DF2": [11.5, 12.6, "at once"], "optB88-vdW": [9.1, 10.6, 11.7], "HSE06-D3(BJ)": [9.3, 10.8, 11.8], "ωB97M-V": [9.8, 11.2, 12.1], "spread": [2.4, 2.0, null]}}}, "fastest_reaction_by_r²SCAN+rVV10_at_250_C": {"equation": "Ru(tmm)(CO)₃ → Ru(tmm)(CO)₂* + CO", "sort": "loss of its CO to the gas", "lengths_at_its_top_Å": {"Ru–C, parting": 2.59, "Ru–N, forming": 2.79}, "barrier_eV": {"r²SCAN+rVV10": 1.6, "rev-vdW-DF2": 1.56, "optB88-vdW": 1.49, "HSE06-D3(BJ)": 1.6, "ωB97M-V": 1.57, "spread": "0.11 eV (7%)"}, "top_eV": {"r²SCAN+rVV10": 0.92, "rev-vdW-DF2": 0.98, "optB88-vdW": 0.71, "HSE06-D3(BJ)": 0.84, "ωB97M-V": 0.85, "spread": "0.27 eV (29%)"}, "reaction_energy_with_the_by_product_in_the_gas_eV": {"r²SCAN+rVV10": 0.4, "rev-vdW-DF2": 0.5, "optB88-vdW": 0.27, "HSE06-D3(BJ)": 0.17, "ωB97M-V": 0.06, "spread": "0.44 eV (110%)"}, "desorption_barrier_of_the_by_product_eV": {"r²SCAN+rVV10": 0.23, "rev-vdW-DF2": 0.2, "optB88-vdW": 0.27, "HSE06-D3(BJ)": 0.23, "ωB97M-V": 0.22, "spread": "0.07 eV (30%)"}, "vibrations": "calculated", "log10_prefactor_per_second_at_250_C": 13.0}, "other_reactions": [{"equation": "N–H* + Ru(tmm)(CO)₃ → N–Ru(CO)₃(tmm·H)*", "doubts": ["Some of these results are doubtful; see the notes after them."], "r²SCAN+rVV10": {"top_eV": 0.37, "reaction_energy_eV": -0.41}, "notes_on_the_results": {"doubts": ["At 250 °C its product mostly falls back.", "Its saddle is very loose, or another motion's.", "Its reaction energy is that of a lower form of the product, to which no way was calculated."]}}, {"equation": "Ru(tmm)(CO)₃ → RuC₇H₆O₃(NH₂)*, with what it took from the face in brackets", "r²SCAN+rVV10": {"top_eV": 0.96, "reaction_energy_eV": -0.61}}]}}, "inhibitor_on_the_clean_surfaces": {"TiN(100)": {"cell": "1.16 nm², 104 atoms before the gas, 3×3 k-points and 510 eV", "whole_molecule": {"held_by": "2 bonds between its N and the face's Ti", "shortest_distances_Å": {"its N to the face's Ti": 2.5}, "its_most_stretched_bond": "Si–N, by 4%", "bader_charge_of_the_bound_molecule_e": -0.07, "binding_energy_eV": {"r²SCAN+rVV10": -1.43, "rev-vdW-DF2": -1.17, "optB88-vdW": -1.4, "spread": "0.26 eV (18%)"}, "vibrations": "calculated", "desorption": {"log10_prefactor_per_second_at_250_C": 20.5, "log10_rate_constant_per_second": {"r²SCAN+rVV10": [4.8, 7.8, 9.8], "rev-vdW-DF2": [7.9, 10.3, 11.9], "optB88-vdW": [5.2, 8.2, 10.1], "spread": [3.1, 2.5, 2.1]}}}, "fastest_reaction_by_r²SCAN+rVV10_at_250_C": {"equation": "SiMe₂(NMe₂)₂ → SiMe₂(NMe₂)* + NMe₂*", "doubts": ["Some of these results are doubtful; see the notes after them."], "sort": "scission of its Si–NMe₂ bond", "lengths_at_its_top_Å": {"Si–N, parting": 2.28}, "bader_charge_of_the_gas's_atoms_at_its_end_e": 0.17, "barrier_eV": {"r²SCAN+rVV10": 0.98, "rev-vdW-DF2": 0.99, "optB88-vdW": 1.02, "spread": "0.04 eV (4%)"}, "top_eV": {"r²SCAN+rVV10": -0.45, "rev-vdW-DF2": -0.18, "optB88-vdW": -0.37, "spread": "0.27 eV (60%)"}, "reaction_energy_eV": {"r²SCAN+rVV10": -1.52, "rev-vdW-DF2": -1.19, "optB88-vdW": -1.42, "spread": "0.33 eV (22%)"}, "vibrations": "calculated", "log10_prefactor_per_second_at_250_C": 11.1, "notes_on_the_results": {"doubts": ["Its reaction energy is that of a lower form of the product, to which no way was calculated."]}}, "log10_rate_of_the_fastest_reaction_per_site_per_second": {"r²SCAN+rVV10": [-0.4, -0.8, -2.6], "rev-vdW-DF2": [-2.9, -3.6, -5.2], "optB88-vdW": [-1.0, -1.6, -3.3], "spread": [2.5, 2.8, 2.6]}, "other_reactions": [{"equation": "SiMe₂(NMe₂)₂ → C₆H₁₇N₂Si* + H*, by C–H scission, with the H going to the face's N", "r²SCAN+rVV10": {"top_eV": -0.13, "reaction_energy_eV": -0.26}, "notes_on_the_results": {"doubts": ["At 250 °C its product mostly falls back."]}}, {"equation": "SiMe₂(NMe₂)₂ → C₆H₁₇N₂Si* + H*, by C–H scission, on the face's metal atoms", "r²SCAN+rVV10": {"top_eV": 0.14, "reaction_energy_eV": -1.25}}]}, "Si₃N₄": {"cell": "1.16 nm², 105 atoms before the gas, 1×1 k-points and 510 eV", "whole_molecule": {"held_by": "1 hydrogen bond between its N and the face's H", "shortest_distances_Å": {"its N to the face's H": 2.31}, "bader_charge_of_the_bound_molecule_e": 0.0, "binding_energy_eV": {"r²SCAN+rVV10": -0.75, "rev-vdW-DF2": -0.66, "optB88-vdW": -0.92, "HSE06-D3(BJ)": -0.81, "ωB97M-V": -0.87, "spread": "0.26 eV (35%)"}, "vibrations": "calculated", "desorption": {"log10_prefactor_per_second_at_250_C": 18.2, "log10_rate_constant_per_second": {"r²SCAN+rVV10": [10.6, 12.0, 13.0], "rev-vdW-DF2": [11.7, 12.9, "at once"], "optB88-vdW": [8.6, 10.4, 11.7], "HSE06-D3(BJ)": [9.9, 11.5, 12.5], "ωB97M-V": [9.2, 11.0, 12.1], "spread": [3.1, 2.5, null]}}}, "fastest_reaction_by_r²SCAN+rVV10_at_250_C": {"equation": "N–H* + SiMe₂(NMe₂)₂ → N–SiMe₂(NMe₂)* + HNMe₂", "sort": "exchange of its NMe₂ with the face's N–H", "lengths_at_its_top_Å": {"N–H, parting": 1.69, "H–N, forming": 1.07, "Si–N, forming": 2.45}, "barrier_eV": {"r²SCAN+rVV10": 1.43, "rev-vdW-DF2": 1.38, "optB88-vdW": 1.43, "HSE06-D3(BJ)": 1.43, "ωB97M-V": 1.49, "spread": "0.11 eV (8%)"}, "top_eV": {"r²SCAN+rVV10": 0.68, "rev-vdW-DF2": 0.72, "optB88-vdW": 0.5, "HSE06-D3(BJ)": 0.61, "ωB97M-V": 0.62, "spread": "0.22 eV (32%)"}, "reaction_energy_with_the_by_product_in_the_gas_eV": {"r²SCAN+rVV10": -0.47, "rev-vdW-DF2": -0.41, "optB88-vdW": -0.56, "HSE06-D3(BJ)": -0.62, "ωB97M-V": -0.55, "spread": "0.21 eV (45%)"}, "desorption_barrier_of_the_by_product_eV": {"r²SCAN+rVV10": 0.43, "rev-vdW-DF2": 0.41, "optB88-vdW": 0.52, "HSE06-D3(BJ)": 0.48, "ωB97M-V": 0.45, "spread": "0.11 eV (26%)"}, "vibrations": "calculated", "log10_prefactor_per_second_at_250_C": 11.3}, "log10_rate_of_the_fastest_reaction_per_site_per_second": {"r²SCAN+rVV10": [-10.9, -9.2, -8.0], "rev-vdW-DF2": [-11.4, -9.6, -8.3], "optB88-vdW": [-8.8, -7.5, -6.6], "HSE06-D3(BJ)": [-10.1, -8.6, -7.5], "ωB97M-V": [-10.3, -8.7, -7.6], "spread": [2.6, 2.1, 1.7]}}}, "inhibitor_layers": {"TiN(100)": {"form": "a layer of SiC₄H₁₂N and C₂H₆N from SiMe₂(NMe₂)₂, held by Si–N and N–Ti bonds (SiMe₂(NMe₂)₂ → SiC₄H₁₂N* + C₂H₆N*)", "molecules_in_the_cell": 2, "molecules_per_nm2": 1.1, "height_Å": 4.0, "bonds_to_the_face_of_its_largest_fragment": {"Si–N": {"for_each_molecule": 1.0, "mean_Å": 1.73}, "N–Ti": {"for_each_molecule": 1.0, "mean_Å": 2.36}}, "share_of_the_face_hidden_from_above": 0.72, "widest_opening_from_above_Å": 2.9, "widest_opening_with_one_missing_Å": 9.0, "energy_of_adding_the_first_eV": {"r²SCAN+rVV10": -1.53, "rev-vdW-DF2": -1.19, "optB88-vdW": -1.41, "spread": "0.34 eV (22%)"}, "loss_by_heat": {"equation": "C₄H₁₂NSi* → CH₃* + C₃H₉NSi*", "doubts": ["Only the scission of one of each molecule's Si–C bonds was searched. Its other bonds may part far sooner.", "Some of these results are doubtful; see the notes after them."], "top_eV": {"r²SCAN+rVV10": 1.71, "rev-vdW-DF2": 1.73, "optB88-vdW": 1.75, "spread": "0.04 eV (2%)"}, "reaction_energy_eV": {"r²SCAN+rVV10": 1.44, "rev-vdW-DF2": 1.49, "optB88-vdW": 1.44, "spread": "0.05 eV (3%)"}, "vibrations": "calculated and estimated", "log10_rate_of_crossing_its_top_per_molecule_per_second": {"r²SCAN+rVV10": [-7.1, -3.3, -0.7], "rev-vdW-DF2": [-7.4, -3.5, -0.9], "optB88-vdW": [-7.6, -3.6, -1.0], "spread": [0.5, 0.3, 0.3]}, "notes_on_the_results": {"doubts": ["By r²SCAN+rVV10 at 250 °C its product mostly falls back, so its rate of crossing is an upper limit on its decomposing by this path.", "In C₄H₁₂NSi* → CH₃* + C₃H₉NSi* nothing was followed to the gas. Its products lie where the path ended, which may be far above their lowest places. So the molecule may decompose nearly as fast as it crosses that top."]}}, "loss_by_H₂": {"equation": "C₄H₁₂NSi* + H₂ → C₄H₁₃NSi + H*", "top_eV": {"r²SCAN+rVV10": 2.3, "rev-vdW-DF2": 2.22, "optB88-vdW": 2.23, "spread": "0.08 eV (3%)"}, "reaction_energy_with_the_by_product_in_the_gas_eV": {"r²SCAN+rVV10": 2.09, "rev-vdW-DF2": 1.86, "optB88-vdW": 2.05, "spread": "0.23 eV (11%)"}, "vibrations": "calculated", "log10_rate_per_molecule_per_second": {"r²SCAN+rVV10": [-24.6, -19.1, -15.4], "rev-vdW-DF2": [-23.7, -18.4, -14.8], "optB88-vdW": [-23.7, -18.4, -14.8], "spread": [0.9, 0.7, 0.6]}, "notes_on_the_results": {"doubts": ["Bonds other than its own changed too, and the energies include that."]}}}, "Si₃N₄": {"no_layer": "No layer was built, since by r²SCAN+rVV10 the whole molecule leaves within a second even at 100 °C, and no reaction that was found would leave a lasting product within an hour at 1 kPa and up to 400 °C."}}, "precursor_on_a_full_layer": {"TiN(100)": {"note": "These take the layer as given, though r²SCAN+rVV10 doesn't show it to stay at 350 °C.", "cell": "1.78 nm², with 214 atoms in the slab and its layer, 2×2 k-points and a cutoff of 540 eV", "not_searched": ["The clean face's reaction Ru(tmm)(CO)₃ → C₇H₅O₃Ru* + H*, by C–H scission, with the H going to the face's N wasn't searched here.", "The clean face's reaction Ru(tmm)(CO)₃ → RuC₇H₆O₃*, with new covalent bonds wasn't searched here."], "whole_molecule": {"held_by": "bonding of its O to the face's Ti", "shortest_distances_Å": {"its O to the face's Ti": 2.33}, "height_of_its_Ru_above_the_undisturbed_layer's_highest_heavy_atom_Å": 2.1, "bader_charge_of_the_bound_molecule_e": -0.13, "binding_energy_eV": {"r²SCAN+rVV10": -0.77, "rev-vdW-DF2": -0.59, "optB88-vdW": -0.85, "spread": "0.26 eV (34%)"}, "vibrations": "estimated", "desorption": {"log10_prefactor_per_second_at_250_C": 17.4, "log10_rate_constant_per_second": {"r²SCAN+rVV10": [9.2, 10.8, 11.8], "rev-vdW-DF2": [11.3, 12.5, "at once"], "optB88-vdW": [8.2, 10.0, 11.1], "spread": [3.1, 2.5, null]}}}, "fastest_reaction_by_r²SCAN+rVV10_at_250_C": {"equation": "[C₂H₆N]* + Ru(tmm)(CO)₃ → [C₂H₆N]Ru(tmm)(CO)₂* + CO, where the inhibitor's group is in square brackets", "doubts": ["Some of these results are doubtful; see the notes after them."], "sort": "an attack at a lone pair of the inhibitor's N", "lengths_at_its_top_Å": {"Ru–C, parting": 3.24, "Ru–N, forming": 4.86}, "barrier_eV": {"r²SCAN+rVV10": 1.59, "rev-vdW-DF2": 1.64, "optB88-vdW": 1.59, "spread": "0.05 eV (3%)"}, "top_eV": {"r²SCAN+rVV10": 0.82, "rev-vdW-DF2": 1.05, "optB88-vdW": 0.74, "spread": "0.31 eV (38%)"}, "reaction_energy_with_the_by_product_in_the_gas_eV": {"r²SCAN+rVV10": 1.68, "rev-vdW-DF2": 1.73, "optB88-vdW": 1.54, "spread": "0.19 eV (11%)"}, "desorption_barrier_of_the_by_product_eV": {"r²SCAN+rVV10": 0.99, "rev-vdW-DF2": 0.9, "optB88-vdW": 0.97, "spread": "0.09 eV (9%)"}, "vibrations": "estimated", "log10_prefactor_per_second_at_250_C": 12.2, "notes_on_the_results": {"doubts": ["Other bonds changed too, or an inhibitor was pushed up, and the energies include that."]}}, "log10_rate_of_the_fastest_reaction_per_site_per_second": {"rev-vdW-DF2": [-18.7, -14.9, -12.3], "optB88-vdW": [-16.4, -13.1, -10.8]}, "other_reactions": [{"equation": "Ru(tmm)(CO)₃ → Ru(tmm)(CO)₂* + CO*", "r²SCAN+rVV10": {"reaction_energy_eV": 0.27}, "notes_on_the_results": {"doubts": ["It rises to its products, with no saddle.", "At 250 °C its product mostly falls back."]}}]}}, "precursor_on_a_layer_with_one_molecule_missing": {"TiN(100)": "Its search failed, or found no lasting reaction though the full layer's did, so no value is given."}, "comparison": {"about": "These are calculated steps on ideal slabs, and no forecast of whether or where a film grows, even where the methods agree. A rule that we built on such steps called 22 of 50 published cases of selective deposition rightly (44%), where always saying “no selectivity” gets 25. What follows comes from the same states as the rates above. The precursor's uptake is how often an empty site gains it for at least a second. Where the bound molecule stays that long, every collision is assumed to count, less any that a calculated saddle before that state turns back. Otherwise it's the collisions times the chance of its likeliest reaction that leaves its central atom there. It has a range where a product can fall back or carry that atom off, or where the whole molecule, if it ignored its neighbours, would fill most sites but leaves within a second, as the further step that uses that state up takes a second or no time. Where r²SCAN+rVV10 has a by-product leave within that second, its calculated exit is the further step, and gives no range. By our own criterion the inhibitor stays where a lone molecule takes the layer's form within 100 s at 100 Pa, and then can't return to the gas within a second. A form that loses an H to a metal, or an acidic one to a bare metallic nitride's N or a metal's adsorbed O (whose hop to the metal is assumed), stays instead unless it's over 0.2 eV uphill in free energy, with that H adsorbed or gone as H₂ at 0.1 Pa, and always where we lack the H's energy. The layer is then taken to be complete, unless heat removes one of its molecules, or takes one over the top of a scission on a metal (other than a β hydrogen's), within a second, which may only thin it, and the precursor then has no rate. Nor has it where a form that wouldn't last crosses such a top, or loses one of two fragments other than H, sooner than it returns to the gas. Otherwise, where no form stays the surface is taken to be clean, though a few molecules may still break there, and where only another form does, whose layer wasn't calculated, the precursor has no rate. A layer is full by our own cut-off on what a further molecule gains, and a missing molecule's site is as it was before the inhibitor came. Further bonds, cross-links and reactions of a molecule's leftover ligands are left out, and only a few sorts of loss were searched. A form that has given off a by-product is assumed not to return, though on a hydroxylated oxide it might, by taking a neighbouring OH's proton.", "the_inhibitor's_fate": {"TiN(100)": {"note": "These leave out a possible way of decomposing, which wasn't searched.", "r²SCAN+rVV10": ["stays", "stays", "doesn't stay"], "rev-vdW-DF2": ["reacts too slowly to stay", "doesn't stay", "doesn't stay"], "optB88-vdW": ["stays", "stays", "doesn't stay"]}, "Si₃N₄": {"r²SCAN+rVV10": ["reacts too slowly to stay", "reacts too slowly to stay", "reacts too slowly to stay"], "rev-vdW-DF2": ["reacts too slowly to stay", "reacts too slowly to stay", "reacts too slowly to stay"], "optB88-vdW": ["reacts too slowly to stay", "reacts too slowly to stay", "reacts too slowly to stay"], "HSE06-D3(BJ)": ["reacts too slowly to stay", "reacts too slowly to stay", "reacts too slowly to stay"], "ωB97M-V": ["reacts too slowly to stay", "reacts too slowly to stay", "reacts too slowly to stay"]}}, "log10_of_the_precursor's_uptake_on_TiN(100)_over_that_on_Si₃N₄": {"without the inhibitor": {"r²SCAN+rVV10": ["9.8 to 14.6", "7.6 to 13.8", "4.3 to 12.1"], "rev-vdW-DF2": ["6.8 to 14.6", "3.6 to 12.0", "0.9 to 9.7"], "optB88-vdW": ["6.6 to 12.8", "3.6 to 11.2", "0.9 to 9.0"], "spread": [3.2, 4.0, 3.4]}}, "at_250_C": {"the inhibitor": "By r²SCAN+rVV10, on TiN(100) the inhibitor stays, and on Si₃N₄ it reacts too slowly to stay. On TiN(100) the layer may decompose far sooner than calculated, by a scission that wasn't searched. On TiN(100) each of its molecules keeps a reactive group on its Si, whose further reactions are left out. By rev-vdW-DF2, on TiN(100) it doesn't stay.", "without the inhibitor": "By r²SCAN+rVV10, on TiN(100) the precursor is taken up by reacting (Ru(tmm)(CO)₃ → Ru(tmm)(CO)₂* + CO*), at about 10^3 s⁻¹, or at about 10^4 s⁻¹ if the product of another path (Ru(tmm)(CO)₃ → RuC₇H₆O₃*, with new covalent bonds), which can fall back, is used up at once. On Si₃N₄ the precursor is taken up by reacting (Ru(tmm)(CO)₃ → Ru(tmm)(CO)₂* + CO), at about 10^-10 s⁻¹, or at about 10^-5 s⁻¹ if the product of another path (N–H* + Ru(tmm)(CO)₃ → N–Ru(CO)₃(tmm·H)*), which can fall back, is used up at once. Its calculated uptake is at least tenfold faster on TiN(100) by all 3 methods."}}, "run_times": {"about": "Measured hours of all the calculations that this pair draws on, most of which other records share. A card is a GPU.", "programs": ["dft", "dft", "PET-MAD-S 1.6.0", "dft-python", "simple-dftd3 1.7"], "r²SCAN+rVV10": {"core_hours": 1436.51}, "rev-vdW-DF2": {"core_hours": 153.28}, "optB88-vdW": {"core_hours": 143.58}, "HSE06-D3(BJ)": {"core_hours": 1.82, "card_hours": 0.08}, "ωB97M-V": {"core_hours": 2.45, "card_hours": 0.15}, "searches, and other runs": {"core_hours": 526.12, "card_hours": 0.18}}}